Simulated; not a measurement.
{"formula": "SrNb2V2O11", "space_group": "Cm", "property": "surface energy and band edges", "of": {"face": "(1 1 2)", "terminations": ["O, with O at 0.57 Å and O at 1.15 Å beneath it as cut", "O, with O at 0.79 Å and VO2 at 1.15 Å beneath it as cut"]}, "method": {"name": "r²SCAN on a slab", "program": "dft"}, "notes": ["The cut isn't flat, but goes round some atoms.", "The cut breaks 7.6 Sr–O (2.57 to 2.94 Å) and 3.8 Nb–O (1.90 to 2.06 Å) bonds per nm², for the two new faces together.", "The slab's two sides differ, so its energy and stress are their means, and any pair of numbers is in the order of the terminations.", "The slab is bare and stoichiometric. A learned potential (PET-OMat) chose its cut.", "The remaining notes are on the crystal's structure and ground state.", "In our tests on thirteen oxides of pentavalent V, the gap in r²SCAN was from 13% narrower than the measured one to 30% wider, and more often wider."], "caution": "Some of these results are doubtful; see the notes after them.", "values": {"mean_surface_energy_J_per_m2": null, "ionisation_energy_eV": null, "electron_affinity_eV": null}, "structure": {"cell": {"a": 9.526, "b": 5.552, "c": 9.504, "beta": 109.22}, "sites": [["Sr", "2a", 0, 0, 0], ["Nb", "2a", 0.0863, 0, 0.3896], ["Nb", "2a", 0.8271, 0, 0.6116], ["V", "2a", 0.3659, 0, 0.185], ["V", "2a", 0.5735, 0, 0.8157], ["O", "2a", 0.2326, 0, 0.2714], ["O", "2a", 0.2718, 0, 1.0063], ["O", "2a", 0.5986, 0, -0.0057], ["O", "2a", 0.7466, 0, 0.7896], ["O", "2a", 0.9269, 0, 0.4687], ["O", "4b", 0.192, 0.2505, 0.5164], ["O", "4b", 0.4745, 0.2593, 0.2262], ["O", "4b", 0.4743, 0.2592, 0.7445]], "relaxed_in": "r²SCAN", "starting_structure": "a calculated one from the Open Quantum Materials Database", "slab": {"atoms": 96, "thickness_A": 18.0, "surface_cell": {"a": 5.51, "b": 14.57, "gamma": 100.4}}}, "ground_state": {"method": "r²SCAN", "program": "dft", "energy_above_hull_meV_per_atom": 0, "magnetic_order": "none"}, "notes_on_the_results": {"notes": ["As cut, the slab has an electric field inside, from a polar cut or from charge that passes between its sides, and it wasn't relaxed. Another termination of this face needn't have one. Such a field tilts a slab's levels, and makes its energy depend on its thickness. So its figures are unreliable, and none is given as a value."], "on_the_method": {"known_error": "None applies, since it gives no value."}}, "run_times": {"this_property": ["The learned potential PET-OMat, first guess at the structure, which DFT may not use (16 atoms): 14 s on 4 vCPUs (Intel Xeon).", "The learned potential PET-OMat, screening and relaxations of candidate slabs, 6 runs (at most 128 atoms): from 4.5 min (1 face) to 19 min (13 faces) on 16 vCPUs, summing to 47 min.", "r²SCAN single point, 20 runs: from 15 s (32 atoms, 36 k-points) to 15 min (160 atoms, 25 k-points, cell with vacuum) on 16 vCPUs (AMD EPYC), summing to 64 min.", "r²SCAN single point, 4 runs (16 atoms): from 22 s (56 k-points) to 35 s (72 k-points) on 4 vCPUs (AMD EPYC), summing to 1.8 min.", "r²SCAN single point with band energies (16 atoms, 32 k-points, bands at 1 k-point): 11 s on 4 vCPUs (AMD EPYC).", "HSE06 single point (16 atoms, 32 k-points): 21 s on 16 vCPUs (AMD EPYC).", "Together these used 30 vCPU-hours.", "These runs were for 7 cuts of its faces together."]}}